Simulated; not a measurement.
{"formula": "LaNi2", "space_group": "Fd-3m", "property": "surface energy and work function", "of": {"face": "(1 1 1)", "terminations": ["half a plane of La, with Ni at 0.53 Å beneath it as cut", "half a plane of La, with 3 Ni at 1.58 Å beneath it as cut"]}, "method": {"name": "r²SCAN on a slab", "program": "dft", "known_error": "In our r²SCAN tests, work functions were 0.2 eV too low on average and up to 0.7 (37 faces of 16 crystals), and five elements' mean surface energies within 21% of measurement; compounds' are untested."}, "notes": ["The slab has no spin, so any moment that Ni would take up at the face is left out.", "The surface stress is rough: in our test on one face of a metal, it went from 0.8 to 1.9 N/m with the mesh and the thickness.", "The cut leaves half of one plane on each side, and a face that ends in a whole plane can have very different values.", "The cut breaks 38.9 La–Ni (3.03 Å), 13.0 Ni–Ni (2.58 Å) and 8.6 La–La (3.17 Å) bonds per nm², for the two new faces together.", "The slab's two sides differ, so its energy and stress are their means, and any pair of numbers is in the order of the terminations.", "The slab is bare and stoichiometric. A learned potential (PET-OMat) chose its cut and starting positions, from which r²SCAN relaxed it, with its middle held. A reconstruction may have been missed, and no other thickness was tried."], "caution": "Some of these results are doubtful; see the notes after them.", "structure": {"origin_choice": 2, "cell": {"a": 7.311}, "sites": [["La", "8a", 0.125, 0.125, 0.125], ["Ni", "16d", 0.5, 0.5, 0.5]], "relaxed_in": "r²SCAN", "starting_structure": "a calculated one from the Materials Project", "slab": {"atoms": 48, "thickness_A": 16.9, "surface_cell": {"a": 5.17, "b": 8.95, "gamma": 90.0}}}, "values": {"mean_surface_energy_J_per_m2": 1.08, "work_function_eV": [3.09, 2.26], "mean_tensile_surface_stress_averaged_over_directions_N_per_m": 2.4, "outer_atoms_move_out_from_slab_middle_A": [{"La": -0.36}, {"La": -0.04}]}, "ground_state": {"method": "r²SCAN", "program": "dft", "energy_above_hull_meV_per_atom": 25, "magnetic_order": "none"}, "notes_on_the_results": {"notes": ["Relaxing moves La atoms by up to 1.8 Å, so the values are of a face that has rearranged, and may no longer end as it was cut.", "Another cut of this face gives 1.21 J/m², as the mean of its two sides."]}, "run_times": {"this_property": ["The learned potential PET-OMat, first guess at the structure, which DFT may not use (6 atoms): 7 s on 4 vCPUs (Intel Xeon).", "The learned potential PET-OMat, screening and relaxations of candidate slabs, 3 runs (at most 112 atoms): from 67 s (1 face) to 3.9 min (7 faces) on 16 vCPUs (Intel Xeon), summing to 7.1 min.", "r²SCAN relaxation in a fixed cell, 6 runs (cell with vacuum): from 28 s (24 atoms, 49 k-points, 5 steps) to 7.7 min (84 atoms, 14 k-points, 7 steps) on 16 vCPUs (AMD EPYC), summing to 23 min.", "r²SCAN single point, 10 runs: from 34 s (24 atoms, 121 k-points, cell with vacuum) to 3.9 min (84 atoms, 33 k-points, cell with vacuum) on 16 vCPUs (AMD EPYC), summing to 19 min.", "r²SCAN single point (6 atoms, 1,936 k-points): 48 s on 4 vCPUs (AMD EPYC).", "Together these used 13 vCPU-hours.", "These runs were for 6 cuts of its faces together."]}}